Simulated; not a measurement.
{"material": "amorphous Al₀.₉La₀.₁O₁.₅ on monolayer MoTe₂", "family": "amorphous insulators on monolayer channels", "design": {"channel": "MoTe2", "host": "Al", "guest": "La", "share": 0.1, "nitrogen": 0}, "what": "one cell of amorphous Al₀.₉La₀.₁O₁.₅", "formula": "Al43La5O72", "method": "Quenched from the melt with the learned potential PET-MAD, which also gave the vibrations, and relaxed with its cell in r²SCAN (our DFT code). The gap with vibrations is from one snapshot, so its difference from the gap at rest is noisy. A gap is at Γ. It passes over one filled level for every 20 anions, and up to as many empty ones that are spread over fewer than ten atoms. Our DFT code is version 0.2.0, and VASP is version 6.6.1, in our patched build r10. PET-MAD gives forces in two ways, as the gradient of its energy and by a quicker direct prediction, which needn't agree with it. This cell was quenched with the gradient, and the glasses in the method's own check against measurements with the direct forces. The optical permittivity is from r²SCAN in VASP.", "check_against_measurements": {"summary": "This method failed its check, against 20 barriers for holes by photoemission on MoS₂ and WS₂ of one or more layers. A change of insulator was 1.31 eV off (root mean square), where 0.5 was allowed and predicting no change gives 1.28. The values were 1.0 eV off, and the worst, one each of TiO₂ and ZnO, 2.5 eV. Three changes of channel on silica were 0.95 eV off, against 0.57. Six conduction edges by internal photoemission were from 0.4 eV too low to 1.4 eV too high. These figures are from before hydrogen was tethered to the anions in the melt. The channel's gap, which the barrier for electrons subtracts, is unchecked, as are the density, the permittivity and the bonds.", "properties": {}}, "caveats": ["By our own rule, a cell is partly crystallised if its cations' strongest Bragg peak is over half a perfect crystal's. Glassy ones have 0.15 to 0.4 of it, and some lie between.", "The hybrid's gaps of these glasses can miss those of real films by about 2 eV either way. Silica's is 9.9 eV against a measured 8.9 (Afanas'ev and Stesmans, 2000)."], "quench_ps": 13.8, "partly_crystallised": false, "density_g_cm3": 3.338, "optical_permittivity_zz": 2.777, "gap_ev": {"r2scan": 4.098, "hse06": 5.166, "dielectric_dependent_pbe0": 6.986, "dielectric_dependent_pbe0_with_vibrations": 6.565}, "cations": {"Al": {"anions_around": 4.302, "median_bond_angstrom": 1.787}, "La": {"anions_around": 7.2, "median_bond_angstrom": 2.495}}, "largest_force_left_ev_angstrom": 0.05, "structure_from_learned_potential": {"lattice_angstrom": [[11.442, 0.0, 0.0], [0.0, 11.442, 0.0], [0.0, 0.0, 11.442]], "sites_fractional": [["O", 0.4842, 0.7211, 0.8708], ["O", 0.2951, 0.9069, 0.0749], ["O", 0.3461, 0.3804, 0.3371], ["O", 0.6558, 0.1677, 0.0187], ["Al", 0.771, 0.189, 0.6619], ["O", 0.3412, 0.6566, 0.1394], ["Al", 0.5614, 0.4354, 0.6484], ["O", 0.6947, 0.0614, 0.6084], ["Al", 0.9662, 0.5759, 0.0788], ["O", 0.1925, 0.4645, 0.7526], ["O", 0.5903, 0.5747, 0.7158], ["O", 0.8599, 0.6687, 0.671], ["Al", 0.5666, 0.0603, 0.5278], ["O", 0.5713, 0.9691, 0.4088], ["Al", 0.7121, 0.6754, 0.7077], ["O", 0.704, 0.3277, 0.6105], ["Al", 0.9538, 0.5463, 0.6596], ["Al", 0.369, 0.8198, 0.9422], ["Al", 0.6427, 0.0897, 0.885], ["Al", 0.0804, 0.3789, 0.4589], ["Al", 0.4343, 0.9297, 0.1433], ["O", 0.0704, 0.652, 0.6596], ["Al", 0.8101, 0.2004, 0.3144], ["Al", 0.7987, 0.4176, 0.5133], ["O", 0.7142, 0.7141, 0.8589], ["Al", 0.3197, 0.7327, 0.2743], ["Al", 0.6172, 0.8118, 0.9382], ["O", 0.0905, 0.8849, 0.7631], ["Al", 0.3117, 0.4151, 0.8225], ["O", 0.6422, 0.9429, 0.8364], ["O", 0.7642, 0.1458, 0.8071], ["Al", 0.5766, 0.8277, 0.3408], ["O", 0.7179, 0.444, 0.1324], ["O", 0.8728, 0.9059, 0.7159], ["O", 0.2779, 0.0416, 0.4302], ["O", 0.4643, 0.999, 0.6285], ["Al", 0.9696, 0.7791, 0.7254], ["Al", 0.2506, 0.5983, 0.0278], ["O", 0.2985, 0.2889, 0.9095], ["O", 0.2425, 0.7313, 0.9215], ["O", 0.6562, 0.8043, 0.6442], ["O", 0.9615, 0.7399, 0.8769], ["Al", 0.8308, 0.7121, 0.9607], ["Al", 0.0931, 0.7649, 0.953], ["O", 0.2048, 0.8071, 0.3366], ["O", 0.8792, 0.7065, 0.1156], ["O", 0.4386, 0.8311, 0.2645], ["O", 0.1534, 0.2535, 0.1128], ["O", 0.2289, 0.4723, 0.1307], ["O", 0.191, 0.4717, 0.5107], ["O", 0.8471, 0.2531, 0.176], ["Al", 0.2249, 0.9265, 0.7148], ["Al", 0.9678, 0.3801, 0.8878], ["O", 0.4678, 0.178, 0.5009], ["O", 0.2574, 0.8619, 0.5819], ["O", 0.8873, 0.0734, 0.0102], ["O", 0.6391, 0.6847, 0.0992], ["O", 0.9212, 0.4441, 0.761], ["O", 0.769, 0.8564, 0.0184], ["La", 0.5396, 0.3371, 0.3562], ["Al", 0.7473, 0.7842, 0.1764], ["Al", 0.897, 0.9327, 0.0711], ["La", 0.9819, 0.0646, 0.8219], ["O", 0.8281, 0.3275, 0.9501], ["Al", 0.7474, 0.4544, 0.979], ["O", 0.3461, 0.598, 0.3485], ["Al", 0.8063, 0.2004, 0.0343], ["O", 0.4801, 0.4395, 0.5201], ["O", 0.7145, 0.742, 0.3266], ["O", 0.336, 0.6066, 0.5991], ["O", 0.9173, 0.1148, 0.3715], ["O", 0.537, 0.7236, 0.4537], ["O", 0.4998, 0.1378, 0.8472], ["O", 0.3473, 0.9115, 0.8132], ["La", 0.45, 0.7673, 0.6286], ["O", 0.9558, 0.4868, 0.2047], ["Al", 0.6014, 0.5482, 0.16], ["Al", 0.3468, 0.5015, 0.2231], ["Al", 0.342, 0.5039, 0.4709], ["Al", 0.8339, 0.4038, 0.2233], ["O", 0.4991, 0.8847, 0.0108], ["O", 0.1123, 0.03, 0.217], ["O", 0.0938, 0.3545, 0.3081], ["Al", 0.9923, 0.9885, 0.3054], ["Al", 0.3486, 0.0894, 0.5524], ["O", 0.603, 0.4745, 0.9382], ["Al", 0.0955, 0.3951, 0.1544], ["O", 0.1688, 0.0734, 0.953], ["Al", 0.0031, 0.1201, 0.503], ["O", 0.6654, 0.1625, 0.3177], ["O", 0.4611, 0.4048, 0.7675], ["O", 0.9508, 0.448, 0.5287], ["Al", 0.1955, 0.5635, 0.6406], ["Al", 0.5911, 0.041, 0.2684], ["O", 0.7971, 0.3502, 0.37], ["Al", 0.1682, 0.2254, 0.963], ["O", 0.4787, 0.4475, 0.1537], ["O", 0.9158, 0.1575, 0.6217], ["La", 0.4852, 0.3054, 0.99], ["O", 0.0435, 0.8939, 0.0253], ["O", 0.3611, 0.5222, 0.9272], ["La", 0.2266, 0.198, 0.297], ["O", 0.6124, 0.5279, 0.313], ["Al", 0.199, 0.9082, 0.4453], ["O", 0.4596, 0.0746, 0.1962], ["O", 0.8842, 0.9218, 0.2224], ["O", 0.8537, 0.5575, 0.9646], ["Al", 0.6542, 0.6303, 0.4158], ["O", 0.0486, 0.251, 0.869], ["Al", 0.7237, 0.9289, 0.7012], ["Al", 0.5028, 0.5633, 0.8574], ["O", 0.1001, 0.6487, 0.0532], ["O", 0.1096, 0.2276, 0.4892], ["O", 0.6402, 0.9097, 0.2093], ["Al", 0.4098, 0.0466, 0.7704], ["O", 0.0536, 0.9741, 0.454], ["O", 0.2727, 0.0819, 0.6909], ["O", 0.0367, 0.4374, 0.0123], ["O", 0.719, 0.5459, 0.5252], ["Al", 0.1612, 0.9836, 0.0768]]}, "structure_after_r2scan": {"lattice_angstrom": [[11.441, 0.237, 0.221], [0.237, 11.379, -0.127], [0.221, -0.127, 11.499]], "sites_fractional": [["O", 0.484, 0.7216, 0.871], ["O", 0.2991, 0.9113, 0.0793], ["O", 0.3472, 0.3802, 0.3383], ["O", 0.6511, 0.1747, 0.0179], ["Al", 0.7666, 0.1901, 0.6584], ["O", 0.3366, 0.655, 0.1438], ["Al", 0.5619, 0.4338, 0.6457], ["O", 0.6954, 0.0609, 0.6045], ["Al", 0.9653, 0.5706, 0.0779], ["O", 0.1958, 0.4708, 0.7589], ["O", 0.5914, 0.5723, 0.7155], ["O", 0.8616, 0.6663, 0.6733], ["Al", 0.5653, 0.0606, 0.5316], ["O", 0.5711, 0.9709, 0.4094], ["Al", 0.7122, 0.6707, 0.7034], ["O", 0.7031, 0.3319, 0.6057], ["Al", 0.9575, 0.5429, 0.6584], ["Al", 0.3689, 0.8249, 0.9454], ["Al", 0.6399, 0.0924, 0.8847], ["Al", 0.0866, 0.3802, 0.4572], ["Al", 0.4384, 0.9304, 0.1469], ["O", 0.0701, 0.6516, 0.6588], ["Al", 0.8119, 0.1979, 0.3098], ["Al", 0.8001, 0.4208, 0.5085], ["O", 0.7151, 0.7094, 0.8572], ["Al", 0.3181, 0.734, 0.2778], ["Al", 0.6192, 0.8183, 0.9294], ["O", 0.0894, 0.8839, 0.7676], ["Al", 0.3146, 0.4153, 0.8221], ["O", 0.648, 0.9444, 0.8339], ["O", 0.7549, 0.1508, 0.8022], ["Al", 0.5689, 0.8284, 0.3422], ["O", 0.72, 0.4412, 0.1285], ["O", 0.8749, 0.9049, 0.7083], ["O", 0.2809, 0.0398, 0.4361], ["O", 0.4639, 0.0017, 0.6329], ["Al", 0.971, 0.777, 0.7244], ["Al", 0.251, 0.5998, 0.0315], ["O", 0.2991, 0.2872, 0.9026], ["O", 0.2449, 0.7357, 0.9294], ["O", 0.6566, 0.8023, 0.6443], ["O", 0.9617, 0.7409, 0.876], ["Al", 0.8309, 0.7083, 0.9566], ["Al", 0.0913, 0.7632, 0.9514], ["O", 0.2, 0.8094, 0.3421], ["O", 0.8742, 0.7048, 0.1135], ["O", 0.4339, 0.8315, 0.2667], ["O", 0.1678, 0.2478, 0.1083], ["O", 0.2302, 0.472, 0.1322], ["O", 0.1933, 0.4702, 0.5148], ["O", 0.8477, 0.25, 0.1719], ["Al", 0.2234, 0.9311, 0.7229], ["Al", 0.9731, 0.3788, 0.887], ["O", 0.4643, 0.1792, 0.5052], ["O", 0.2584, 0.8666, 0.5871], ["O", 0.8766, 0.0675, 0.0023], ["O", 0.6331, 0.677, 0.1023], ["O", 0.9323, 0.441, 0.7596], ["O", 0.7642, 0.8532, 0.0192], ["La", 0.5408, 0.3354, 0.3546], ["Al", 0.7333, 0.7751, 0.1691], ["Al", 0.8914, 0.9314, 0.0735], ["La", 0.9751, 0.0679, 0.8166], ["O", 0.8334, 0.3234, 0.9462], ["Al", 0.7484, 0.4532, 0.9757], ["O", 0.3452, 0.5992, 0.3509], ["Al", 0.8017, 0.202, 0.0326], ["O", 0.483, 0.4414, 0.5191], ["O", 0.7085, 0.7422, 0.3216], ["O", 0.3351, 0.6081, 0.5996], ["O", 0.9234, 0.1259, 0.3741], ["O", 0.5323, 0.7272, 0.4552], ["O", 0.4946, 0.1353, 0.8534], ["O", 0.3474, 0.9126, 0.8149], ["La", 0.4486, 0.7661, 0.6366], ["O", 0.9534, 0.4846, 0.2047], ["Al", 0.6001, 0.5443, 0.1648], ["Al", 0.343, 0.5012, 0.226], ["Al", 0.3431, 0.5043, 0.4708], ["Al", 0.8328, 0.4027, 0.2211], ["O", 0.5002, 0.8887, 0.0084], ["O", 0.115, 0.0331, 0.2169], ["O", 0.1015, 0.3552, 0.3067], ["Al", 0.9959, 0.9928, 0.3065], ["Al", 0.3459, 0.0917, 0.5575], ["O", 0.6045, 0.4713, 0.936], ["Al", 0.1015, 0.3902, 0.1538], ["O", 0.17, 0.0655, 0.9475], ["Al", 0.0058, 0.1276, 0.5023], ["O", 0.6687, 0.159, 0.3142], ["O", 0.4638, 0.4038, 0.7648], ["O", 0.951, 0.4475, 0.5255], ["Al", 0.198, 0.5631, 0.6445], ["Al", 0.5885, 0.0418, 0.2714], ["O", 0.7951, 0.3502, 0.3671], ["Al", 0.1721, 0.2191, 0.9566], ["O", 0.4809, 0.4459, 0.1588], ["O", 0.9146, 0.1614, 0.6227], ["La", 0.4785, 0.3098, 0.9923], ["O", 0.0428, 0.892, 0.0315], ["O", 0.3631, 0.5203, 0.9297], ["La", 0.235, 0.1891, 0.2941], ["O", 0.617, 0.5254, 0.3152], ["Al", 0.1998, 0.9106, 0.4527], ["O", 0.4545, 0.0781, 0.2059], ["O", 0.8841, 0.9421, 0.2241], ["O", 0.8571, 0.5522, 0.9634], ["Al", 0.6544, 0.6325, 0.4146], ["O", 0.0547, 0.2459, 0.8646], ["Al", 0.7259, 0.9272, 0.694], ["Al", 0.5051, 0.5627, 0.8585], ["O", 0.0962, 0.6428, 0.0456], ["O", 0.1141, 0.2294, 0.4889], ["O", 0.6285, 0.9072, 0.2045], ["Al", 0.4037, 0.0504, 0.7756], ["O", 0.0543, 0.9791, 0.4549], ["O", 0.268, 0.0856, 0.6977], ["O", 0.0403, 0.428, 0.0137], ["O", 0.723, 0.5548, 0.5238], ["Al", 0.1593, 0.9829, 0.0744]]}, "run_times": ["r²SCAN and HSE06 on the channel in our DFT code, 2 runs (3 to 12 atoms): 17 to 235 s each on 16 vCPUs (AMD EPYC, Intel Xeon).", "melt and quench of the film with PET-MAD, 16 runs (177 atoms): 2,687 to 3,466 s each on 4 vCPUs (AMD EPYC).", "relaxation of the sheet on the film with PET-MAD and D3, 16 runs (213 atoms): 375 to 1,069 s each on 4 vCPUs (AMD EPYC, Intel Xeon).", "r²SCAN+rVV10 relaxation of the stack in our DFT code, 16 runs (213 atoms): 80 to 313 s each on 16 vCPUs (AMD EPYC, Intel Xeon).", "melt, quench and vibrations of the glass with PET-MAD, on its energy's gradient, 6 runs (120 atoms): 4,517 to 4,738 s each on 4 vCPUs (AMD EPYC).", "r²SCAN relaxation of the glass in our DFT code, 6 runs (120 atoms): 116 to 325 s each on 16 vCPUs (AMD EPYC, Intel Xeon).", "levels of the glass in our DFT code, once with HSE06 and twice with dielectric-dependent PBE0, 6 runs (120 atoms): 191 to 395 s each on 16 vCPUs (AMD EPYC, Intel Xeon)."]}